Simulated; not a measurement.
{"subject": "Diffusion of one Ti adatom at a B step (with a triangular microfacet) of Ni(111)", "series": ["Adatoms at a B step (with a triangular microfacet) of Ni(111), in which the adatom changes", "Ti adatoms at a B step (with a triangular microfacet) of metals' close-packed faces, in which the substrate's metal changes"], "substrate": "The cell has Ni₉₆ and one adatom, in 10.05 × 11.79 Å at 90°, and is 24.6 Å high. It was cut from the fcc crystal (a = 3.554 Å in RPBE), with close-packed rows along x, and its lowest 48 atoms are held. The slab is the vicinal (3 3 2) face, whose straight steps have no kinks and lie only five or six rows apart. In RPBE the slab's moments of over 0.3 μB are all parallel. The clean slab was relaxed in each semilocal method, also from one random shake, which found nothing lower by over 0.02 eV. No other reconstruction was tried, whatever the real face does.", "method": {"RPBE": "Plane-wave PAW in the DFT code, with a cutoff of 420 eV (the middle of a smooth one), 3 × 3 k-points centred on Γ, Gaussian smearing of 0.15 eV extrapolated to zero, and a dipole correction. Spin is collinear, with a free moment. Each site and saddle is converged to 0.03 eV/Å on DFT's own forces, and each saddle's DFT curvature along its path is negative or nearly zero, unless a doubt says otherwise. Forces had an SCF tolerance of 1e-6 eV an atom, which is looser than the default. Each energy had the default, and the program's search for lower electronic states. In a magnetic slab that search keeps the order of the slab's moments.", "r²SCAN+rVV10": "Converged in the same way at its own lattice constant (-2.5%), with a cutoff of 510 eV. Its points began at RPBE's, and it had no search of its own for other sites or paths.", "search": "The learned potential PET-OMat-S v1.0.0, corrected to this case's 33 RPBE points, proposed the structures. From 17 unlike places it found 5 sites and traced 5 paths between sites, and 1 exchange with one surface atom, of which DFT followed the lowest if it came within about 0.6 eV of the hops. Every energy here is DFT's, but which sites a saddle joins, and the stability of each point in other directions, rest on that corrected potential.", "left_out": "The energies have no zero-point or thermal part, and no spin–orbit coupling. The cell is neutral, and the surface has no defects but those named."}, "known_errors": ["Against 5 measured barriers along steps, r²SCAN+rVV10's median error is 35% (0.27 eV), and against 10 measured Ehrlich–Schwoebel barriers it is 0.15 eV (120% of their mean size), with 0.68 eV the worst. PBEsol's are 39% and 136%, and RPBE's 30% and 98%. Always guessing the median measured value would err by 18% and 0.05 eV (44%), so both miss our marks. It was noticed afterwards that one measured descent probably counts from a trap at the step's brink. Counted so, r²SCAN+rVV10's median error falls to 0.10 eV (85%), which still misses. Real steps have kinks, at which descent can be easier. On flat faces, mostly of metals, r²SCAN+rVV10's barriers have a median error of 26% against 87 measurements, which misses our mark of 20%.", "Against 26 measured adsorption energies of metal atoms, nearly all on metals, r²SCAN+rVV10's median error is 26% (0.53 eV; always guessing the measured median gives 15%), and it binds too strongly in 21. That misses our mark of 10%.", "A harder search from other starts, begun on another potential, was made for 7 random cases of this sort (1 slower one had not ended, and may do worse). It changed none of 27 barriers by over 0.03 eV, and 1 more had a value in only one of the searches. Rearranged structures are only met by chance, and it met one over 0.1 eV below the usual search's lowest in none of those cases.", "In 4 random cases at steps, one more layer with a finer k-mesh and more vacuum changed barriers by a mean of 0.02 eV (4% of their mean size) and at most 0.05 eV, and adsorption energies by a mean of 0.01 eV (1% or less of their mean size) and at most 0.01 eV. It changed one case's Ehrlich–Schwoebel barriers by more, from +0.09 to -0.06 eV by a hop, and from -0.07 to -0.16 by exchange. Wider terraces weren't tried. "], "meanings": "An adsorption energy is from the clean slab and the free atom, and is negative where the atom binds. The terrace's hop runs along the step, between the first and second rows behind the edge's own. A barrier for descending counts from the lowest site at the brink, or from the terrace's if the brink has none. An Ehrlich–Schwoebel barrier is the descent's saddle less that of the terrace's hop. In an exchange the adatom takes the place of an atom of the edge, and pushes it out to the step's foot. Exchange on the terrace and along the foot isn't covered, though on some (100) faces it is the terrace's easier move.", "energies_eV": {"barrier for hopping on the terrace": {"RPBE": 0.117, "r²SCAN+rVV10": 0.127}, "barrier for hopping along the step's foot": {"RPBE": 0.132, "r²SCAN+rVV10": 0.134}, "barrier for descending by a hop": {"RPBE": 0.876, "r²SCAN+rVV10": 0.897}, "Ehrlich–Schwoebel barrier, by a hop": {"RPBE": 0.877}, "barrier for descending by exchange": {"RPBE": 0.115, "r²SCAN+rVV10": 0.183}, "Ehrlich–Schwoebel barrier, by exchange": {"RPBE": 0.117}, "energy at the step's foot, from the terrace": {"RPBE": -0.707}, "adsorption energy at the step's foot": {"RPBE": -5.539, "r²SCAN+rVV10": -5.561}}, "rates_per_second": {"about": "At 25, 100, 250 and 400 °C, for crossing one copy of that saddle from the site that its barrier counts from, by transition-state theory with no tunnelling or recrossing. Every method takes RPBE's prefactors, which treat the adatom alone, on a held slab, as a quantum harmonic oscillator. The prefactors haven't been checked against measurements, and an error of 0.1 eV in a barrier changes a rate 49-fold at 25 °C and 5.6-fold at 400 °C.", "hopping on the terrace": {"prefactor": "2.8e12, 2.8e12, 2.8e12, 2.8e12 (from vibrations of 3.4, 3.7 and 8.1 THz at the site, and 4.6 and 8.0 THz across the saddle)", "RPBE": "3.0e10, 7.5e10, 2.1e11, 3.8e11", "r²SCAN+rVV10": "2.0e10, 5.5e10, 1.7e11, 3.2e11"}, "hopping along the step's foot": {"prefactor": "1.6e12, 1.6e12, 1.6e12, 1.6e12 (from vibrations of 2.3, 4.1 and 6.9 THz at the site, and 6.1 and 6.8 THz across the saddle)", "RPBE": "9.3e9, 2.6e10, 8.6e10, 1.7e11", "r²SCAN+rVV10": "8.6e9, 2.5e10, 8.2e10, 1.6e11"}, "descending by a hop": {"prefactor": "2.3e12, 2.3e12, 2.3e12, 2.3e12 (from vibrations of 3.1, 4.0 and 7.9 THz at the site, and 5.8 and 7.4 THz across the saddle)", "RPBE": "3.6e-3, 3.4e0, 8.5e3, 6.4e5", "r²SCAN+rVV10": "1.6e-3, 1.8e0, 5.3e3, 4.5e5"}, "descending by exchange": {"prefactor": "2.8e12, 2.8e12, 2.8e12, 2.8e12 (assumed to be that for hopping on the terrace, so these rates may be tenfold off or more)", "RPBE": "3.2e10, 7.9e10, 2.2e11, 3.9e11", "r²SCAN+rVV10": "2.3e9, 9.6e9, 4.9e10, 1.2e11"}}, "sites_and_saddles_in_RPBE": {"terrace site": {"nearest_neighbours_A": "2 Ni at 2.21, 1 Ni at 2.23", "distance_beyond_the_edge's_row_A": -3.61, "height_over_the_edge's_row_A": 1.7, "most_displaced_atom_of_the_slab": "Ni, by 0.08 Å", "adatom's_Bader_charge_e": 1.05, "adatom's_Hirshfeld_moment_muB_along_the_top_layer's": -0.4, "change_in_the_work_function_eV": -0.77, "atoms_around_the_adatom_A": "Ti 0.00 0.00 0.00; Ni 1.32 -0.41 -1.73; Ni -1.32 -0.41 -1.73; Ni 0.00 1.80 -1.32; Ni 0.00 -2.49 -2.05; Ni 2.50 1.74 -1.33; Ni -2.51 1.74 -1.33; Ni 0.00 0.71 -3.62; Ni 2.52 -2.52 -2.09; Ni -2.52 -2.52 -2.09; Ni 3.78 -0.37 -1.71; Ni -3.79 -0.37 -1.71; Ni 1.26 3.86 -1.04; Ni -1.27 3.86 -1.04"}, "saddle on the terrace": {"energy_over_the_terrace_site_eV": 0.117, "nearest_neighbours_A": "1 Ni at 2.16, 1 Ni at 2.17, 1 Ni at 2.50", "distance_beyond_the_edge's_row_A": -3.13, "height_over_the_edge's_row_A": 1.72, "most_displaced_atom_of_the_slab": "Ni, by 0.13 Å", "adatom's_Bader_charge_e": 1.05, "adatom's_Hirshfeld_moment_muB_along_the_top_layer's": -0.51, "change_in_the_work_function_eV": -0.77, "adatom's_rough_share_of_the_motion_along_the_path": 0.93, "atoms_around_the_adatom_A": "Ti 0.00 0.00 0.00; Ni -0.56 -0.92 -1.87; Ni 0.82 1.38 -1.46; Ni -1.71 1.23 -1.34; Ni 1.98 -0.83 -1.73; Ni -0.49 3.40 -1.13; Ni -3.03 -0.85 -1.80; Ni 0.75 -2.99 -2.18; Ni 0.76 0.23 -3.71; Ni 3.29 1.29 -1.44; Ni -1.76 0.24 -3.70; Ni -1.77 -3.01 -2.19; Ni -0.50 2.40 -3.33; Ni 2.06 3.42 -1.15"}, "site at the brink": {"energy_over_the_terrace_site_eV": 0.119, "nearest_neighbours_A": "2 Ni at 2.20, 1 Ni at 2.26", "distance_beyond_the_edge's_row_A": -1.49, "height_over_the_edge's_row_A": 1.67, "most_displaced_atom_of_the_slab": "Ni, by 0.09 Å", "adatom's_Bader_charge_e": 1.02, "adatom's_Hirshfeld_moment_muB_along_the_top_layer's": -0.43, "change_in_the_work_function_eV": -0.78, "atoms_around_the_adatom_A": "Ti 0.00 0.00 0.00; Ni 1.33 -0.37 -1.71; Ni -1.35 -0.37 -1.71; Ni -0.02 1.83 -1.33; Ni -0.01 -2.45 -2.01; Ni 2.48 1.75 -1.35; Ni -2.51 1.75 -1.35; Ni -0.01 0.78 -3.58; Ni 2.52 -2.48 -2.05; Ni -2.54 -2.48 -2.05; Ni 3.78 -0.34 -1.68; Ni -3.80 -0.34 -1.68"}, "saddle of the descent by a hop": {"energy_over_the_terrace_site_eV": 0.994, "nearest_neighbours_A": "2 Ni at 2.08", "distance_beyond_the_edge's_row_A": 0.66, "height_over_the_edge's_row_A": 1.31, "most_displaced_atom_of_the_slab": "Ni, by 0.18 Å", "adatom's_Bader_charge_e": 0.97, "adatom's_Hirshfeld_moment_muB_along_the_top_layer's": -0.47, "change_in_the_work_function_eV": -0.82, "adatom's_rough_share_of_the_motion_along_the_path": 0.92, "atoms_around_the_adatom_A": "Ti 0.00 0.00 0.00; Ni 1.44 -0.43 -1.45; Ni -1.44 -0.43 -1.44; Ni 0.00 -2.45 -1.65; Ni 0.00 0.76 -3.08; Ni 2.54 -2.56 -1.71; Ni -2.54 -2.56 -1.71; Ni 3.81 -0.42 -1.40; Ni -3.82 -0.42 -1.40; Ni 1.25 -1.43 -3.62; Ni -1.25 -1.43 -3.62; Ni 2.53 0.79 -3.18; Ni -2.54 0.79 -3.18"}, "saddle of the descent by exchange": {"energy_over_the_terrace_site_eV": 0.234, "nearest_neighbours_A": "1 Ni at 2.17, 2 Ni at 2.26", "distance_beyond_the_edge's_row_A": -0.91, "height_over_the_edge's_row_A": 1.39, "most_displaced_atom_of_the_slab": "Ni, by 0.73 Å", "adatom's_Bader_charge_e": 1.06, "adatom's_Hirshfeld_moment_muB_along_the_top_layer's": -0.39, "change_in_the_work_function_eV": -0.62, "adatom's_rough_share_of_the_motion_along_the_path": 0.35, "atoms_around_the_adatom_A": "Ti 0.00 0.00 0.00; Ni 0.00 1.87 -1.12; Ni 1.31 -1.02 -1.52; Ni -1.32 -1.02 -1.52; Ni 2.40 1.12 -1.18; Ni -2.41 1.12 -1.18; Ni 0.00 0.19 -3.28; Ni 0.00 -3.10 -1.88; Ni 1.30 2.34 -3.04; Ni -1.31 2.34 -3.04; Ni 3.77 -0.96 -1.51; Ni -3.78 -0.96 -1.51"}, "site at the step's foot": {"energy_over_the_terrace_site_eV": -0.707, "nearest_neighbours_A": "1 Ni at 2.34, 2 Ni at 2.37, 2 Ni at 2.48", "distance_beyond_the_edge's_row_A": 2.2, "height_over_the_edge's_row_A": -0.1, "most_displaced_atom_of_the_slab": "Ni, by 0.08 Å", "adatom's_Bader_charge_e": 1.14, "adatom's_Hirshfeld_moment_muB_along_the_top_layer's": -0.52, "change_in_the_work_function_eV": -0.33, "atoms_around_the_adatom_A": "Ti 0.00 0.00 0.00; Ni 0.00 -1.02 -2.10; Ni 1.26 1.13 -1.65; Ni -1.27 1.13 -1.65; Ni 1.24 -2.14 -0.25; Ni -1.24 -2.14 -0.25; Ni 2.51 -0.98 -2.01; Ni -2.52 -0.98 -2.01; Ni 0.00 3.25 -1.30; Ni 1.26 0.03 -3.97; Ni -1.26 0.03 -3.97; Ni 0.00 2.17 -3.59"}, "saddle along the step's foot": {"energy_over_the_terrace_site_eV": -0.576, "nearest_neighbours_A": "1 Ni at 2.19, 1 Ni at 2.21, 2 Ni at 2.45", "distance_beyond_the_edge's_row_A": 2.07, "height_over_the_edge's_row_A": -0.15, "most_displaced_atom_of_the_slab": "Ni, by 0.18 Å", "adatom's_Bader_charge_e": 1.15, "adatom's_Hirshfeld_moment_muB_along_the_top_layer's": -0.38, "change_in_the_work_function_eV": -0.33, "adatom's_rough_share_of_the_motion_along_the_path": 0.87, "atoms_around_the_adatom_A": "Ti 0.00 0.00 0.00; Ni 0.00 1.37 -1.70; Ni 0.00 -2.21 -0.11; Ni 1.26 -0.87 -1.92; Ni -1.26 -0.87 -1.92; Ni 2.50 1.25 -1.57; Ni -2.50 1.25 -1.57; Ni 2.49 -2.05 -0.17; Ni -2.49 -2.05 -0.17; Ni 1.27 3.39 -1.24; Ni -1.28 3.39 -1.24; Ni 0.00 0.15 -3.90; Ni 0.00 -3.08 -2.40"}}, "clean_surface": {"work_function_eV": {"RPBE": 4.65, "r²SCAN+rVV10": 4.72}, "largest_Hirshfeld_moment_of_an_atom_muB": {"RPBE": 0.78, "r²SCAN+rVV10": 0.9}}, "free_atom": {"moment_muB": {"RPBE": 3.7, "r²SCAN+rVV10": 4.0}, "note": "Each is that method's lowest state, while the real atom has 2 unpaired electrons (by ASE's table)."}, "run_times": ["r²SCAN+rVV10 relaxation of a bulk metal in the DFT code (1 atoms): 9 s on 8 vCPUs (AMD EPYC).", "r²SCAN+rVV10 relaxation of a clean slab (96 atoms): 1,199 s on 16 vCPUs (AMD EPYC).", "RPBE relaxation of a bulk metal in the DFT code (1 atoms): 8 s on 8 vCPUs (AMD EPYC).", "RPBE relaxation of a clean slab, 2 runs (96 atoms): 97 to 498 s each on 16 vCPUs (AMD EPYC).", "search for sites and paths on the learned potential PET-OMat-S v1.0.0 (97 atoms): 312 s on 8 vCPUs (AMD EPYC).", "RPBE single points that steer the search in the DFT code, 7 runs (97 atoms): 26 to 42 s each on one H100.", "search for sites and paths on the learned potential PET-OMat-S v1.0.0, corrected to the DFT points so far, 4 runs (97 atoms): 144 to 400 s each on 8 vCPUs (AMD EPYC, Intel Xeon).", "RPBE points that settle a minimum, and its search for lower states, in the DFT code, 5 runs (97 atoms): 38 to 50 s each on one H100.", "RPBE points that settle a saddle, and its search for lower states, in the DFT code, 4 runs (97 atoms): 48 to 59 s each on one H100.", "RPBE single point of a clean slab, with the search for lower states, in the DFT code (96 atoms): 333 s on 16 vCPUs (AMD EPYC).", "RPBE states of a free atom in the DFT code (1 atoms): 65 s on 8 vCPUs (AMD EPYC).", "RPBE single points for the adatom's vibrations in the DFT code, 6 runs (97 atoms): 36 to 49 s each on one H100.", "r²SCAN+rVV10 single point of a clean slab, with the search for lower states, in the DFT code (96 atoms): 935 s on 16 vCPUs (AMD EPYC).", "r²SCAN+rVV10 states of a free atom in the DFT code (1 atoms): 75 s on 8 vCPUs (AMD EPYC).", "r²SCAN+rVV10 points that settle a minimum, and its search for lower states, in the DFT code, 3 runs (97 atoms): 97 to 102 s each on one H100.", "r²SCAN+rVV10 points that settle a saddle, and its search for lower states, in the DFT code, 4 runs (97 atoms): 93 to 128 s each on one H100."]}